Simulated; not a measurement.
{"formula": "BeZnSn2As4", "space_group": "I-4", "property": "point defect", "of": {"defect": "Sn on Zn's site"}, "method": {"name": "DD-RSH-CAM supercell at one k-point, with the atoms held where r²SCAN left them after a search in PBEsol, and corrected for its size", "program": "VASP 6.6.1, with our DFT code for the band gap and the permittivities, and pydefect 0.10.1 for the correction", "known_error": "This sort of defect wasn't checked systematically, but donors' levels deeper than 0.1 eV were 0.4 eV from measured ones on average, and anion vacancies' 0.2 eV."}, "notes": ["Charges from +2 to 0 were calculated, in a supercell of 48 atoms whose images lie 10.7 Å apart. There, at one mean-value k-point, away from Γ, VASP relaxed nine defect structures with PBEsol, and then, with r²SCAN, the best at each charge that the defect held. A relaxation stops, often at its first step in the second functional, once it is predicted to gain under 4 meV more in the first or 8 meV in the second, and that gain is counted. One that runs out of steps may have up to 50 meV left. The size correction (after Kumagai and Oba) uses a static permittivity of 14.3 to 14.4 by axis.", "Only the nearest neighbours are listed, so longer bonds may be left out.", "The remaining notes are on the crystal's structure and ground state.", "With spin–orbit coupling a gap in r²SCAN is usually too narrow, so it needn't be nearer the real one than the gap without."], "caution": "Some of these results are doubtful; see the notes after them.", "values": {"host_band_gap_eV": 1.22, "stable_charges": [2, 1, 0], "further_charges_may_be_stable": true, "transition_levels": [{"charges": "+2/+1", "above_valence_band_eV": null, "below_conduction_band_eV": null}, {"charges": "+1/0", "above_valence_band_eV": null, "below_conduction_band_eV": null}]}, "structure": {"cell": {"a": 5.73, "c": 11.554}, "sites": [["Be", "2a", 0, 0, 0], ["Zn", "2c", 0, 0.5, 0.25], ["Sn", "2b", 0, 0, 0.5], ["Sn", "2d", 0, 0.5, 0.75], ["As", "8g", 0.2119, 0.2362, 0.1197]], "relaxed_in": "r²SCAN", "starting_structure": "a calculated one from the Open Quantum Materials Database"}, "ground_state": {"method": "r²SCAN", "program": "our DFT code", "energy_above_hull_meV_per_atom": 5, "magnetic_order": "none"}, "notes_on_the_results": {"notes": ["VASP then ran DD-RSH-CAM on three of the defect's structures and on the perfect cell, with the atoms held. Those are the states that were stable in r²SCAN or might become so, and the hybrid hasn't tested any other charge. The valence-band top is the perfect cell's highest level, moved by r²SCAN's step from its k-point to the true top, and the gap of 1.2 eV is DD-RSH-CAM's by our DFT code. These values leave out spin–orbit coupling, which narrows the ground state's gap by 0.11 eV. DD-RSH-CAM's share of exact exchange falls from 100% at short range to 8% at long range, which is the inverse of the crystal's electronic permittivity, and is half way between at 0.4 Å.", "A carrier is widely spread in the hybrid. In so small a cell its exchange with itself and the size correction then make its level too deep, so that isn't settled.", "As the Fermi level rises through the gap, the defect's charge goes from +2 to +1, then 0. (+2/+1) isn't settled, and came out 0.96 eV above the valence-band top and 0.26 eV below the conduction-band bottom. (+1/0) isn't settled, and came out 1.14 eV above the valence-band top and 0.08 eV below the conduction-band bottom. No negative state was found to be stable in the gap.", "Counting from the valence-band top, the study from r²SCAN's energies, in HSE06's gap of 1.2 eV, has (+2/+1) at 1.01 eV; (+1/0) not settled. That puts (+2/+1) 0.14 eV below HSE06's conduction-band bottom.", "At a charge of +2, it has 4 As at 2.60 Å, where Zn had 4 As at 2.45 Å. At a charge of +1, with one unpaired electron and 32% of the atoms' spin on three Sn and one As, it has 4 As at 2.64 Å, where Zn had 4 As at 2.45 Å. At a charge of 0, it has 4 As at 2.64 Å, where Zn had 4 As at 2.45 Å.", "At a charge of +1 and 0 a carrier has a wide orbital, which in so small a cell gains up to 0.15 eV too much by exchange with itself, so it may be bound that much less.", "No run was made at a negative charge, since the search stops where PBEsol shows no level of the defect's own for more electrons, so such a state isn't ruled out.", "The remaining notes are on the crystal's structure and ground state.", "At its size, the gap in r²SCAN is typically 20 to 40% too narrow, by our tests, and can be under half the real one."]}, "run_times": {"this_property": ["Our DFT code, r²SCAN DFPT permittivity and Born charges with their ground state (8 atoms, 200 k-points, further k-points of its own for the field's response): 72 s on 16 vCPUs (AMD EPYC).", "Our DFT code, RPA@r²SCAN dielectric matrix at one q-point with its ground state (8 atoms, 4 k-points, 791 empty bands, 150 eV screening cutoff): 13 s on 16 vCPUs (AMD EPYC).", "Our DFT code, DD-RSH-CAM single point (8 atoms, 75 k-points): 41 s on 16 vCPUs (AMD EPYC).", "Our DFT code, DD-RSH-CAM's screened stand-in single point with band energies (8 atoms, 75 k-points, bands at 2 k-points): 77 s on 16 vCPUs (AMD EPYC).", "Our DFT code, r²SCAN single point (8 atoms, 4×4×4 k-mesh): 10 s on 4 vCPUs (Intel Xeon Platinum 8488C).", "Our DFT code, HSE06 single point with band energies (8 atoms, 75 k-points, bands at 2 k-points): 56 s on 16 vCPUs (AMD EPYC).", "Our DFT code, r²SCAN single point with band energies (8 atoms, 5×5×5 k-mesh, bands at 4 k-points): 11 s on 4 vCPUs (Intel Xeon Platinum 8488C).", "Our DFT code, r²SCAN DFPT Γ-point phonons, permittivity and Born charges with their ground state (8 atoms, 200 k-points, further k-points of its own for the field's response): 5.3 min on 4 vCPUs (Intel Xeon 6975P-C).", "pydefect, finite-size charge corrections, 9 runs: 2 to 3 s each on 4 vCPUs, summing to 20 s.", "Its runs, timed or not, include those on the perfect crystal, and the semilocal search for the defect's structures."]}}